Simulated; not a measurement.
{"formula": "Y4IrGa3", "space_group": "Pmm2", "property": "optical response and colour of a metal", "method": {"name": "r²SCAN", "program": "dft", "known_error": "In our tests on 21 metals, its reflectance near 633 nm missed the measured one by 4 percentage points in the median, but by 19 to 28 in copper, TiN and AuAl₂, and in an earlier test by 38 in VN."}, "notes": ["The spectrum is that of independent particles, without local fields or spin–orbit coupling. The free electrons' damping isn't calculated, but taken as 0.1 eV. The transitions between bands are smeared by 0.1 eV, and their lifetimes, which would smooth peaks and dips, are left out.", "A reflectance is a flat surface's at normal incidence, and the colour is that of its mirror reflection in daylight. They and ε are means over polarisations. The film is free-standing and has that mean ε, and the sunlight is AM1.5G. The sphere is far smaller than the wavelength, and a value for a range is a mean over photon energy.", "The lowest plasmon is taken as the first energy at which ε₁ rises through zero with an ε₂ under 2, or under 5 if that zero is sharp. The strongest peak of energy loss can lie far higher. Over 8 eV ε₁ often grazes zero, so the plasmon can be many eV wide, and another zero could have counted. Its energy hasn't been tested against measurement."], "structure": {"cell": {"a": 4.161, "b": 4.173, "c": 10.687}, "sites": [["Y", "1a", 0, 0, 0], ["Y", "1b", 0, 0.5, 0.2959], ["Y", "1c", 0.5, 0, 0.5207], ["Y", "1d", 0.5, 0.5, 0.7906], ["Ir", "1a", 0, 0, 0.7233], ["Ga", "1b", 0, 0.5, 0.5803], ["Ga", "1c", 0.5, 0, 0.2273], ["Ga", "1d", 0.5, 0.5, 0.0802]], "relaxed_in": "r²SCAN", "starting_structure": "a calculated one from the Alexandria database"}, "values": {"unscreened_plasma_energy_of_free_electrons_eV": 2.81, "least_unscreened_plasma_energy_over_polarisations_eV": 1.33, "polarisation_of_plasmon_and_onset": "along a", "lowest_plasmon_eV": 13.85, "interband_onset_eV": null, "reflectance_percent": {"450 nm": 42, "550 nm": 53, "633 nm": 53, "650 nm": 53}, "permittivity_at_633_nm": {"ε1": -0.84, "ε2": 18}, "interband_ε2": {"0.5 eV": 69, "0.75 eV": 45, "1 eV": 27, "1.25 eV": 25, "1.5 eV": 20, "2 eV": 18, "3 eV": 9.2, "5 eV": 7.7}, "plasmonic_quality_−ε1/ε2_at_633_nm": 0.05, "colour_CIELAB": {"L*": 77, "a*": -3, "b*": 10, "C*": 10}, "sunlight_absorbed_by_an_opaque_piece_percent": 44, "daylight_through_a_10_nm_film_percent": 30, "width_of_hyperbolic_range_eV": 0.0, "absorption_of_a_small_sphere_in_water_um2_per_um3": {"400 to 700 nm": 22, "700 to 1350 nm": 6.6}, "mean_interband_ε2_from_800_to_2500_nm": 34}, "ground_state": {"method": "r²SCAN", "program": "dft", "energy_above_hull_meV_per_atom": 36, "magnetic_order": "none"}, "notes_on_the_results": {"notes": ["The free electrons' plasma energy is 2.81 eV (3.6 along a, 3.0 along b and 1.3 along c). The plasmon is given for light polarised along a, where the crystal conducts best. That polarisation's ε₁ first rises through zero at 1.65 eV, but with an ε₂ of 11 that is too damped to count as a plasmon. The lowest zero that is sharp, or has little loss, is the plasmon at 13.85 eV.", "For light polarised along a, the ε₂ of the transitions between bands is already over 1 at 0.3 eV, the lowest energy that is looked at, so no onset is given. A clear window, in which it stays under 1 just above the plasmon, is looked for only where the plasmon lies under 5 eV.", "At 633 nm, by axis, ε is 1.4 + 15i along a, −3.9 + 14i along b and −0.04 + 24i along c. Depending on the polarisation, it reflects 48% along a, 54% along b and 56% along c, a contrast of 9 points by the unrounded values.", "The absorption of a small sphere of it in water has no strong, clear peak between 0.5 and 5 eV, but rises to 55 μm² per μm³ by 5 eV. The sphere's plasmon needs ε₁ near −3.5 and a small ε₂.", "From 0.3 eV, the lowest energy that is looked at, to 2.03 eV, ε₁ is negative for one polarisation and positive for another, and that is the widest of several such stretches. But to count as hyperbolic it has to be larger in size than ε₂ in both, and no such range is 0.05 eV wide. Within that stretch it comes nearest at 0.30 eV, where ε is −97 + 133i along a, −54 + 143i along b and 42 + 90i along c."]}, "run_times": {"this_property": ["r²SCAN single point with independent-particle optics (8 atoms, 336 k-points, 78 empty bands, k·p interpolation between the k-points): 29 min on 4 vCPUs (AMD EPYC)."]}}